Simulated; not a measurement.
{"formula": "TiV", "space_group": "P2_1/m", "property": "relaxed structure and formation energy", "method": {"name": "r²SCAN", "program": "dft", "known_error": "On magnetic metals in our tests, it missed measured formation enthalpies by 0.08 eV per atom and volumes by 2% on average. Its competing phases and elements may have used any of our builds. Put on one zero, their energies agreed within 0.13 meV per atom in nine of ten, but about one magnetic run in fifty ended in another state."}, "notes": ["A learned potential took the relaxation's first steps, and DFT finished it. No distortion of lower symmetry was looked for, except any that an order of spins or orbitals brings, so the crystal may be unstable against one.", "The hull is built from a list of measured and predicted phases of these elements, in the same method. Most of those were relaxed by a learned potential and then loosely by DFT, which in a few left the potential's cell as it was.", "In our tests the cohesive energies of 22 transition metals missed by 0.4 eV per atom on average, and a compound carries its elements' errors in proportion.", "The states at the Fermi level are averaged over about 0.1 eV.", "A label such as Ti1 counts that element's sites, in the structure's order.", "The formation energy is relative to ω-Ti (lower in r²SCAN than its usual form) and bcc V.", "r²SCAN's large moments on V made several metals' volumes over 5% too large in our tests."], "caution": "Some of these results are doubtful; see the notes after them.", "structure": {"cell": {"a": 6.914, "b": 4.491, "c": 6.31, "beta": 103.6}, "sites": [["Ti", "2e", 0.0132, 0.25, 0.1329], ["Ti", "2e", 0.0019, 0.25, 0.6165], ["Ti", "2e", 0.6674, 0.25, 0.794], ["V", "2e", 0.3436, 0.25, 0.9512], ["V", "2e", 0.347, 0.25, 0.4633], ["V", "2e", 0.6661, 0.25, 0.2875]], "relaxed_in": "r²SCAN", "before_relaxation": {"source": "a calculated one from the Open Quantum Materials Database", "space_group": "P2_1/m", "cell": {"a": 6.124, "b": 4.682, "c": 6.201, "beta": 93.68}, "sites": [["Ti", "2e", 0.0082, 0.25, 0.1293], ["Ti", "2e", 0.0206, 0.25, 0.6153], ["Ti", "2e", 0.6559, 0.25, 0.7948], ["V", "2e", 0.3415, 0.25, 0.9598], ["V", "2e", 0.3557, 0.25, 0.4542], ["V", "2e", 0.6497, 0.25, 0.2937]]}}, "values": {"formation_energy_eV_per_atom": 0.037, "energy_above_hull_meV_per_atom": 50, "cohesive_energy_eV_per_atom": 4.64, "band_gap_eV": 0.0, "states_at_fermi_level_per_eV_per_atom": 1.07, "unenhanced_sommerfeld_coefficient_mJ_per_K2_per_mol_of_atoms": 2.51, "density_g_per_cm3": 5.17, "volume_Å3_per_atom": 15.87, "magnetic_order": "antiferromagnetic", "kind_of_order_is_decided_in_this_method": true, "net_moment_μB_per_formula_unit": 0.0, "dimensions_of_bonding": 3, "is_polar": false, "nearest_neighbours_Å": {"Ti–V": 2.65, "Ti–Ti": 2.68, "V–V": 2.69}, "neighbours": {"Ti1": "5 V (1 at 2.72, 2 at 2.79 and 2 at 3.29 Å) and 9 Ti at 2.76 to 3.24 Å", "Ti2": "7 Ti at 2.68 to 3.24 Å and 7 V (3 at 2.73 to 2.78 and 4 at 3.17 to 3.25 Å)", "Ti3": "10 V (6 at 2.65 to 2.77 and 4 at 3.12 to 3.19 Å) and 4 Ti (1 at 2.80, 1 at 2.81 and 2 at 3.11 Å)", "V1": "7 Ti (5 at 2.65 to 2.79 and 2 at 3.29 Å) and 7 V (3 at 2.69 to 2.70 and 4 at 3.08 to 3.23 Å)", "V2": "7 Ti (5 at 2.66 to 2.78 and 2 at 3.25 Å) and 7 V at 2.69 to 3.23 Å", "V3": "6 V (2 at 2.69, 2 at 2.70 and 2 at 2.76 Å) and 8 Ti at 2.73 to 3.19 Å"}, "lowest_mixture_of_other_formulas": [{"formula": "TiV2", "space_group": "I4/mmm", "share_of_atoms": 0.75, "formation_energy_eV_per_atom": -0.016, "structure_is_from": "Alexandria"}, {"formula": "Ti", "share_of_atoms": 0.25}], "energy_above_that_mixture_meV_per_atom": 50}, "measured": ["Measured on V0.5Ti0.5 (alloy, bcc, Im-3m): Sommerfeld coefficient 10.8 mJ/(K²·mol of atoms) (normal state)."], "notes_on_the_results": {"notes": ["Another structure of this formula, one from the Materials Project in space group Cmmm, lies 17 meV per atom above the crystal.", "Only some starts reach its moments, and DFT often gives such a metal moments that the real one lacks, so this one's may not be real."]}, "run_times": {"relaxation_and_ground_state": ["The learned potential PET-OMat, first guess at the structure, which DFT may not use (12 atoms): 9 s on 4 vCPUs (AMD EPYC).", "r²SCAN single point, 2 runs (12 atoms, 54 k-points, spin-polarised): 64 s to 8.7 min each on 4 vCPUs (Intel Xeon).", "r²SCAN single point, 2 runs (12 atoms, spin-polarised, light settings): 1.9 min (200 k-points) and 3.7 min (168 k-points) on 16 vCPUs.", "r²SCAN relaxation, 5 runs (12 atoms, spin-polarised): from 2.0 min (210 k-points, 10 steps) to 4.3 min (200 k-points, 11 steps) on 4 vCPUs, summing to 15 min.", "r²SCAN relaxation, 2 runs (24 atoms, 120 k-points, spin-polarised): 34 s (2 steps) and 97 s (14 steps) on 16 vCPUs (AMD EPYC).", "r²SCAN single point, 43 runs: from 9 s (12 atoms, 200 k-points, light settings) to 4.6 min (24 atoms, 90 k-points, spin-polarised, light settings) on 4 vCPUs, summing to 69 min.", "r²SCAN single point (12 atoms, 448 k-points, spin-polarised): 34 s on 16 vCPUs (AMD EPYC).", "r²SCAN single point, with its SCF unconverged, 2 runs (12 atoms, spin-polarised, light settings): 5.3 min (200 k-points) and 6.7 min (168 k-points) on 4 vCPUs (Intel Xeon 6975P-C).", "r²SCAN single point with band energies (12 atoms, 448 k-points, bands at 338 k-points, spin-polarised): 6 s on one H100 GPU.", "Together these used 9.3 vCPU-hours and 6 s of an H100."]}}